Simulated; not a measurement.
{"property": "core-level binding energies and their shifts (XPS)", "surface": "hydroxylated bixbyite In₂O₃(111), with 3.4 bridging OH per nm²", "species": "What this step leaves on the surface.", "step": "Co-reactant's ligand exchange, on hydroxylated bixbyite In₂O₃(111), with 3.4 bridging OH per nm²: first GaEt₃ binds at O–H and loses Et as C₂H₆; and in this step H₂O replaces the grafted group's Et with OH, releasing C₂H₆", "equation": "O–GaEt₂* + H₂O → O–GaEt(OH)* + C₂H₆", "notation": "A star marks what is bound to the surface. The atoms before a grafted atom count the surface's hydrogens that its ligands have taken, and it may be bonded to more. Et is ethyl.", "molecules": ["GaEt₃, triethylgallium (TEGa)", "H₂O, water", "C₂H₆, ethane"], "structure_from": "r²SCAN+rVV10 in our DFT code relaxed it, after a search with a learned potential. In that functional the step's energy is -1.19 eV, where a negative one is downhill. That doesn't show that the step occurs, and the product may have lower forms.", "series": ["Core levels after a step on several surfaces: first GaEt₃ binds at X–H and loses Et as C₂H₆; and in this step H₂O replaces the grafted group's Et with OH, releasing C₂H₆, changing the surface", "Core levels after a step on hydroxylated bixbyite In₂O₃(111), with 3.4 bridging OH per nm²: first MEt₃ binds at O–H and loses Et as C₂H₆; and in this step H₂O replaces the grafted group's Et with OH, releasing C₂H₆, changing the central atom M", "Core levels after a step on hydroxylated bixbyite In₂O₃(111), with 3.4 bridging OH per nm²: first GaL₃ binds at O–H and loses L as HL; and in this step H₂O replaces the grafted group's L with OH, releasing HL, changing the ligand L"], "slab": "The slab was cut from the bulk crystal, with 3 trilayers, of which the lowest is held. Water was split on it, at places that were sought with the learned potential PET-MAD and ranked in r²SCAN+rVV10. Its back has the same ending, which is held too. Here its cell has 79 O, 48 In, 17 H, Ga and 2 C in all, on 1.78 nm², which makes 0.56 of the added species per nm².", "definition": "A binding energy is the energy that takes one electron out of that atom's core shell, with the other electrons relaxed and the nuclei held, as in the main line of an X-ray photoelectron spectrum (XPS). It counts from the clean face's vacuum level, with the substrate's own lines held where they are on the clean face, as spectra are aligned in practice. A measured spectrum counts from the sample's Fermi level, and so lies several eV lower, so it's the distances between the lines here, the substrate's included, that compare with one. A shift is this line less the other, so that a positive one is a higher binding energy. Its initial-state part is the change in the depth of the shell's Kohn–Sham level without a hole, and its final-state part is the rest, which is negative where the hole is better screened. Satellites, multiplets and vibrations are left out.", "method": "Plane-wave PAW DFT in VASP 6.6.1, in r²SCAN, HSE06 and PBEsol, all on that one structure, with a cutoff of 450 eV, real-space projectors, Gaussian smearing of 0.05 eV, the Γ point, and the Coulomb kernel cut off across the vacuum. The PAW files are O, In_d, H, Ga_d and C. Each energy is the difference of two self-consistent total energies, with and without the hole (ΔSCF). The hole is spherical and has no spin, and the rest of the core is frozen. The runs have no spin. The electron leaves the slab. Our own classical correction turns the thin slab, with a hole in every cell, into a thick solid with one hole. It treats the hole as a charge in a layered dielectric (after Komsa and Pasquarello, Phys. Rev. Lett. 110, 095505, 2013), whose permittivity is the slab's own answer to a field in r²SCAN. With a hole the bands' fillings are held, with few or no empty bands, so VASP's warnings of too few bands and of their order are expected. The energy is minimised until a step gains under 3 meV, or for at most 16 steps (twice, if those still gain over 30), in PBEsol from the ground state's orbitals, and then in each other functional from the last one's. That aims at the state which grows out of the ground state, though where the hole pulls an empty level down, electrons can drift into it. Charges are Bader's, from critic2, and count the hole's own. They're only a rough guide to a shift, since a hole makes its atom's basin swell, and the border between two atoms of one element moves easily. So a species' gain of Bader electrons overstates what the hole draws from the slab, most of all where its atom is bonded to the surface. A bond here is a distance within about 0.4 Å of the sum of two covalent radii.", "scale": "The calculation gives only differences, so each functional is made to match one measured line of each element, which no shift depends on: Ga 2p3/2 at 1116.4 eV from the Fermi level in gallium (as given by the X-Ray Data Booklet), with HSE06 made to match r²SCAN on GaMe3 gas instead; O 1s at 539.9 eV in H2O gas (as given by Ozaki et al., 2016); C 1s at 290.84 eV in CH4 gas (as given by Wang and Chong, 2025); In 3d5/2 at 443.9 eV from the Fermi level in indium (as given by the X-Ray Data Booklet), with HSE06 made to match r²SCAN on InMe3 gas instead. ", "known_errors": "Our lab check was on OH, water and small molecules on oxides, half of them on TiO₂. r²SCAN missed 14 measured shifts between two lines of one element in one sample by 0.30 eV on average, or 11% of their mean size (HSE06 by 0.31 eV and PBEsol by 0.29 eV), and by 1.1 at most, and had the right sign in 14 of the 14 of 0.2 eV or more. It missed 4 distances between lines of unlike elements by 0.34 eV on average, or 0.16% (HSE06 by 0.26 eV and PBEsol by 0.53 eV), and by 0.5 at most. That met our own marks. It had no case like this one, with such a species on this sort of substrate, so these values' errors may be larger. The scale of Ga and In is set in a metallic crystal, and carries over to other materials less well. On such scales r²SCAN's binding energies of gases were off from measurements by -0.1 to +0.1 eV for Sn, -1.2 to -0.3 eV for Ti, -1.1 to -0.3 eV for Cr, +0.3 to +0.4 eV for Fe and +0.2 to +0.9 eV for Co (at most 0.3%), and no other element was tested. A distance between such a line and another element's has that error too, and shifts between like compounds should be surer. On the molecules by which we chose the PAW files, r²SCAN's shifts differed on average from those of all-electron PySCF, whose whole core relaxes, by 0.04 eV for Ga (2%; 4 molecules; 0.29 eV in the final-state part alone), 0.03 eV for O (2%; 8 molecules; 0.05 eV in the final-state part alone), 0.05 eV for C (1%; 10 molecules; 0.03 eV in the final-state part alone) and 0.04 eV for In (2%; 3 molecules; 0.08 eV in the final-state part alone). In tests on a few insulators and semiconductors, a line moved by 0.03 eV on average and 0.16 at most with the holes twice as far apart, at the same coverage (21 holes, in PBEsol); by 0.03 eV on average and 0.10 at most with a thicker slab (9 holes, in PBEsol); by 0.01 eV on average and 0.08 at most with a finer k-mesh (15 holes, in PBEsol); by 0.03 eV on average and 0.13 at most with a cutoff of 600 eV and exact projectors (9 holes, in r²SCAN). Between our thin slabs of one compound, the distance of the substrate's own lines from each other varies by up to about 0.4 eV (0.7 in SrTiO₃). No shift of a surface species from a free molecule was checked against measurements, and such a one also has the error of the face's vacuum level. The lines are for this coverage, and include the field of the species in the other cells. In three PBEsol tests outside metals, a quarter of the coverage moved a line by 0.14 to 0.37 eV, or 14 to 27% of the species' change to the vacuum level. A line also depends on its structure: bonds 0.02 Å shorter moved one molecule's Hf 4f by 0.22 eV.", "substrate": {"about": "Its own lines are of a hole on one atom near the clean slab's middle, which is only 4 Å under its outermost atoms, moved by their initial-state shifts to the mean of that element's atoms there.", "binding_energy_eV": {"In 3d5/2": {"r²SCAN": 448.24, "HSE06": 448.26, "PBEsol": 448.19}, "O 1s": {"r²SCAN": 533.87, "HSE06": 533.83, "PBEsol": 534.06}}, "standard_deviation_of_those_atoms'_levels_in_r²SCAN_eV": {"In": 0.26, "O": 0.22}, "electronic_permittivity_in_the_slab's_middle_in_r²SCAN": 4.3, "change_of_the_vacuum_level_from_the_clean_face's_in_r²SCAN_eV": 0.28}, "lines": [{"line": "Ga 2p3/2", "atom": "Ga1", "which_is": "Ga in C2H6GaO, bonded to O and C, and to 2 O of the surface", "atoms_like_it_with_itself": 1, "bond_lengths_ang": {"O": [1.86], "C": [1.95], "surface O": [1.87, 1.93]}, "height_over_the_clean_face's_outermost_heavy_atom_ang": 1.4, "binding_energy_eV": {"r²SCAN": 1121.46, "HSE06": 1121.52, "PBEsol": 1121.35}, "shifts": [{"from": "free GaEt3's Ga bonded to 3 C", "eV": {"r²SCAN": -1.3, "HSE06": -1.25, "PBEsol": -1.31}, "initial-state_part_in_r²SCAN_eV": -0.74, "final-state_part_in_r²SCAN_eV": -0.56}], "in_r²SCAN": {"bader_charge_without_and_with_the_hole_e": [1.65, 2.0], "species'_gain_of_bader_electrons_with_the_hole": 0.3, "correction_for_the_hole's_images_already_included_eV": 2.04}}, {"line": "O 1s", "atom": "O2", "which_is": "O in C2H6GaO, bonded to H and Ga", "atoms_like_it_with_itself": 1, "bond_lengths_ang": {"H": [0.96], "Ga": [1.86]}, "hydrogen_bonds": ["accepted from O, 1.76 Å from the H"], "height_over_the_clean_face's_outermost_heavy_atom_ang": 1.8, "binding_energy_eV": {"r²SCAN": 536.03, "HSE06": 535.98, "PBEsol": 536.08}, "shifts": [{"from": "the substrate's own line", "eV": {"r²SCAN": 2.16, "HSE06": 2.16, "PBEsol": 2.03}, "initial-state_part_in_r²SCAN_eV": 0.38, "final-state_part_in_r²SCAN_eV": 1.78}, {"from": "free H2O's O bonded to 2 H", "eV": {"r²SCAN": -3.87, "HSE06": -3.92, "PBEsol": -3.82}, "initial-state_part_in_r²SCAN_eV": -1.0, "final-state_part_in_r²SCAN_eV": -2.87}], "in_r²SCAN": {"bader_charge_without_and_with_the_hole_e": [-1.33, -0.8], "species'_gain_of_bader_electrons_with_the_hole": 0.18, "correction_for_the_hole's_images_already_included_eV": 2.11}}, {"line": "C 1s", "atom": "C3", "which_is": "C in C2H6GaO, bonded to 2 H, C and Ga", "atoms_like_it_with_itself": 1, "bond_lengths_ang": {"H": [1.09, 1.09], "C": [1.53], "Ga": [1.95]}, "height_over_the_clean_face's_outermost_heavy_atom_ang": 2.5, "binding_energy_eV": {"r²SCAN": 288.42, "HSE06": 288.45, "PBEsol": 288.54}, "shifts": [{"from": "free GaEt3's C bonded to 2 H, C and Ga", "eV": {"r²SCAN": -1.07, "HSE06": -1.07, "PBEsol": -1.07}, "initial-state_part_in_r²SCAN_eV": -0.21, "final-state_part_in_r²SCAN_eV": -0.86}], "in_r²SCAN": {"bader_charge_without_and_with_the_hole_e": [-0.38, -1.17], "species'_gain_of_bader_electrons_with_the_hole": 0.17, "correction_for_the_hole's_images_already_included_eV": 2.18}}, {"line": "C 1s", "atom": "C4", "which_is": "C in C2H6GaO, bonded to 3 H and C", "atoms_like_it_with_itself": 1, "bond_lengths_ang": {"H": [1.09, 1.09, 1.09], "C": [1.53]}, "height_over_the_clean_face's_outermost_heavy_atom_ang": 2.7, "binding_energy_eV": {"r²SCAN": 289.0, "HSE06": 289.02, "PBEsol": 289.01}, "shifts": [{"from": "free GaEt3's C bonded to 3 H and C", "eV": {"r²SCAN": -1.32, "HSE06": -1.32, "PBEsol": -1.33}, "initial-state_part_in_r²SCAN_eV": -0.41, "final-state_part_in_r²SCAN_eV": -0.91}], "in_r²SCAN": {"bader_charge_without_and_with_the_hole_e": [0.04, -1.08], "species'_gain_of_bader_electrons_with_the_hole": 0.13, "correction_for_the_hole's_images_already_included_eV": 2.23}}, {"line": "O 1s", "atom": "O5", "which_is": "surface O bonded to H and In, and to Ga of the species", "atoms_like_it_with_itself": 1, "bond_lengths_ang": {"H": [0.97], "In": [2.2], "species Ga": [1.93]}, "height_over_the_clean_face's_outermost_heavy_atom_ang": 0.8, "binding_energy_eV": {"r²SCAN": 536.03, "HSE06": 536.01, "PBEsol": 536.04}, "shifts": [{"from": "the substrate's own line", "eV": {"r²SCAN": 2.16, "HSE06": 2.19, "PBEsol": 1.98}, "initial-state_part_in_r²SCAN_eV": 0.79, "final-state_part_in_r²SCAN_eV": 1.37}], "in_r²SCAN": {"bader_charge_without_and_with_the_hole_e": [-1.28, -0.85], "correction_for_the_hole's_images_already_included_eV": 1.96}}, {"line": "In 3d5/2", "atom": "In6", "which_is": "surface In bonded to 5 O", "atoms_like_it_with_itself": 1, "bond_lengths_ang": {"O": [2.09, 2.12, 2.13, 2.17, 2.28]}, "height_over_the_clean_face's_outermost_heavy_atom_ang": -1.5, "binding_energy_eV": {"r²SCAN": 448.76, "HSE06": 448.82, "PBEsol": 448.68}, "shifts": [{"from": "the substrate's own line", "eV": {"r²SCAN": 0.51, "HSE06": 0.56, "PBEsol": 0.49}, "initial-state_part_in_r²SCAN_eV": 0.47, "final-state_part_in_r²SCAN_eV": 0.04}], "in_r²SCAN": {"bader_charge_without_and_with_the_hole_e": [1.88, 2.28], "correction_for_the_hole's_images_already_included_eV": 1.71}}, {"line": "O 1s", "atom": "O7", "which_is": "surface O bonded to 3 In, and to Ga of the species", "atoms_like_it_with_itself": 1, "bond_lengths_ang": {"In": [2.16, 2.22, 2.35], "species Ga": [1.87]}, "height_over_the_clean_face's_outermost_heavy_atom_ang": -0.4, "binding_energy_eV": {"r²SCAN": 534.36, "HSE06": 534.31, "PBEsol": 534.53}, "shifts": [{"from": "the substrate's own line", "eV": {"r²SCAN": 0.49, "HSE06": 0.49, "PBEsol": 0.47}, "initial-state_part_in_r²SCAN_eV": 0.21, "final-state_part_in_r²SCAN_eV": 0.28}], "in_r²SCAN": {"bader_charge_without_and_with_the_hole_e": [-1.3, -0.81], "correction_for_the_hole's_images_already_included_eV": 1.85}}], "agreement_of_the_functionals": {"shifts_whose_sign_they_agree_on": 8, "shifts_whose_sign_they_disagree_on": 0, "their_mean_span": "0.08 eV, or 5% of the shifts' mean size"}, "clean_face's_top_atoms'_binding_energies_in_r²SCAN_eV": ["O bonded to H and 2 In, 0.0 Å deep: 535.39", "In bonded to 6 O, 1.2 Å deep: 448.66", "O bonded to H and 3 In, 0.3 Å deep: 536.43", "O bonded to 3 In, 0.8 Å deep: 533.67", "In bonded to 5 O, 1.3 Å deep: 448.44", "O bonded to 4 In, 2.2 Å deep: 533.57", "O bonded to 4 In, 1.9 Å deep: 534.00", "In bonded to 5 O, 1.7 Å deep: 448.78"], "structure": {"about": "In Å, with z along the outward normal. The atoms with lines are numbered, and the rest of the species and the slab's nearest atoms follow.", "cell_ang": [[14.324, 0.0, 0.0], [-7.162, 12.405, 0.0], [0.0, 0.0, 24.0]], "atoms": ["Ga1 0.00 0.00 0.00", "O2 1.10 1.44 0.41", "C3 -0.07 -1.58 1.14", "C4 1.30 -2.25 1.29", "O5 -1.70 0.76 -0.53", "In6 -5.19 0.91 -2.87", "O7 0.46 -0.23 -1.80", "H 1.67 -2.60 0.33", "H 2.04 -1.57 1.72", "H 1.24 -3.12 1.95", "H -0.49 -1.30 2.12", "H -0.79 -2.27 0.69", "H 1.22 1.61 1.35", "H -1.77 1.68 -0.24", "H 1.78 2.51 -0.81", "O -6.99 0.03 -2.28", "O -3.24 1.55 -3.41", "O -5.44 0.88 -4.98", "In 2.03 0.80 -2.87", "O -5.30 2.96 -2.18", "In -1.32 1.02 -2.69", "In 0.25 -2.13 -2.93", "O -4.77 -1.32 -3.16", "O 1.79 -3.29 -2.04", "O 2.02 2.77 -1.73", "O 2.12 -1.13 -3.81", "O -1.58 -0.90 -3.59", "O 0.37 1.78 -3.82", "O -1.41 3.15 -2.14", "H 3.70 -0.02 -0.74", "O -1.35 -3.42 -2.30", "O 3.73 -0.18 -1.69", "In -6.92 -1.90 -3.10", "In -3.53 2.01 -5.53", "In -3.36 3.78 -2.60", "In -4.87 -1.10 -5.63", "In 3.62 -2.29 -2.62"]}, "run_times": ["the ground state of a slab in VASP, in PBEsol and then r²SCAN and then HSE06, with its answer to a field (147 atoms): 5,599 s on 16 vCPUs (AMD EPYC).", "a core hole of a slab in VASP, in PBEsol and then r²SCAN and then HSE06, 7 runs (147 atoms): 2,732 to 3,848 s each on 16 vCPUs (AMD EPYC, Intel Xeon)."]}